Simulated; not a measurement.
{"formula": "TaCoNi2", "space_group": "Pmmn", "property": "orbital make-up of the electronic states", "method": {"name": "r²SCAN, with Löwdin's projections of the states", "program": "our DFT code", "known_error": "In our tests on 61 crystals, our DFT code and VASP agreed within 0.05 eV on a centre and 1 point on a share nine times in ten, but another choice of orbitals often changes a share by 10 to 60% of itself, and typically moves a centre by 0.1 eV, or by 0.3 for an early metal's d and 0.7 for a metal's p."}, "notes": ["Our DFT code projects the states on free atoms' orbitals, made orthogonal by Löwdin's method, and our own script averages over energy, so counts and shares are approximate.", "A shell's centre is the mean energy of the middle 80% of its filled states, over all its element's atoms, and its marks are the means around their 10% and 90% points. Its count includes its share of the bonds, so a formally empty shell has one too.", "Energies are from the Fermi level, and states are counted down to −12 eV, or −17 for Ta 5d. A shell may have gaps between its marks, so its centre is a mean and needn't be a level. Weight in a distant band can pull a mark far out, and the centre too.", "Densities of states are of both spins, and are converged to about 5%, except beside narrow peaks and in dips. Those at the Fermi level are averaged over about 0.1 eV, so beside a steep edge they take in its tail.", "The rest of the states lies in shells that aren't named, such as most elements' outer s, or in no orbital, as between the atoms. Most metals' empty p shells aren't projected on, so their neighbours' counts and shares take in part of that weight.", "These states are calculated without spin–orbit coupling, which would split Ta 5d.", "The remaining notes are on the crystal's structure and ground state.", "r²SCAN puts the magnetic metals Cr, Fe and Co too low in energy beside many of their compounds, so one that has been made can seem unstable, most of all where that element is among its competing phases.", "r²SCAN can give a metal moments that are too large, or that the real one lacks, and can choose the wrong order."], "values": {"filled_shells": {"Ta 5d": {"electrons_per_atom": 4.2, "centre_eV": -3.22, "lower_mark_eV": -5.3, "upper_mark_eV": -0.9}, "Co 3d": {"electrons_per_atom": 7.8, "centre_eV": -2.4, "lower_mark_eV": -4.4, "upper_mark_eV": -0.8}, "Ni 3d": {"electrons_per_atom": 8.8, "centre_eV": -2.39, "lower_mark_eV": -4.2, "upper_mark_eV": -1.0}}, "states_at_the_fermi_level_per_eV_per_atom": 0.39, "mean_states_per_eV_per_atom_in_ranges_from_the_fermi_level": {"−1.5 to 0 eV": 1.29, "−0.3 to 0 eV": 0.45, "0 to 0.3 eV": 0.45, "0 to 1.5 eV": 0.62}, "shares_at_the_fermi_level_percent": {"Ni 3d": 36, "Co 3d": 32, "Ta 5d": 18, "the rest": 14}, "states_at_the_fermi_level_per_eV_per_atom_of_its_element": {"Ta 5d": 0.28, "Co 3d": 0.5, "Ni 3d": 0.28}}, "structure": {"origin_choice": 2, "cell": {"a": 4.171, "b": 5.089, "c": 4.547}, "sites": [["Ta", "2a", 0.25, 0.25, 0.1495], ["Co", "2b", 0.25, 0.75, 0.1881], ["Ni", "4e", 0.25, 0.003, 0.6569]], "relaxed_in": "r²SCAN", "starting_structure": "a calculated one from the Alexandria database"}, "ground_state": {"method": "r²SCAN", "program": "our DFT code", "energy_above_hull_meV_per_atom": 4, "magnetic_order": "antiferromagnetic"}, "notes_on_the_results": {"notes": ["Within 1.5 eV of the Fermi level the density of states, per eV and atom and averaged over about 0.1 eV, is highest (2.27) at −1.40 eV. Within 1.5 eV of the Fermi level it is lowest (0.30) at the upper end of that range."]}, "run_times": {"this_property": ["Our DFT code, r²SCAN single point with density of states (16 atoms, 252 k-points, 1,664-point k-mesh for the density of states, spin-polarised): 48 s on 16 vCPUs (AMD EPYC)."]}}